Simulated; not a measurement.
{"formula": "PdPt4InGe", "space_group": "P4/mmm", "property": "relaxed structure and formation energy", "method": {"name": "r²SCAN", "program": "our DFT code", "known_error": "On alloys and other crystals with few anions or none in our tests, it missed measured formation enthalpies by 0.05 eV per atom and volumes by 1.5% on average. Its competing phases and elements may have used one too. Put on one zero, their energies agreed within 0.13 meV per atom in nine of ten, but about one magnetic run in fifty ended in another state."}, "notes": ["A learned potential took the relaxation's first steps, and DFT finished it. No distortion of lower symmetry was looked for, except any that an order of spins or orbitals brings, so the crystal may be unstable against one.", "The values with spin–orbit coupling rest on a further run, with no atom moved. All the others leave it out. In our tests on six compounds, our DFT code and VASP differed by 0.01 eV per atom on average in the coupling's effect on the formation energy.", "The hull is built from a list of measured and predicted phases of these elements, in the same method. Most of those were relaxed by a learned potential and then loosely by DFT, which in a few left the potential's cell as it was.", "In our tests the cohesive energies of 22 transition metals missed by 0.4 eV per atom on average, and a compound carries its elements' errors in proportion.", "The states at the Fermi level are averaged over about 0.1 eV.", "Our list of phases has no other structure of this formula, so none was compared."], "values": {"formation_energy_eV_per_atom": -0.485, "energy_above_hull_meV_per_atom": 0, "cohesive_energy_eV_per_atom": 5.21, "band_gap_eV": 0.0, "states_at_fermi_level_per_eV_per_atom": 0.34, "unenhanced_sommerfeld_coefficient_mJ_per_K2_per_mol_of_atoms": 0.8, "density_g_per_cm3": 15.66, "volume_Å3_per_atom": 16.27, "magnetic_order": "none", "formation_energy_with_spin_orbit_eV_per_atom": -0.448, "band_gap_with_spin_orbit_eV": 0.0, "states_at_fermi_level_with_spin_orbit_per_eV_per_atom": 0.37, "dimensions_of_bonding": 3, "is_polar": false, "nearest_neighbours_Å": {"Pt–Ge": 2.51, "Pd–In": 2.82}, "neighbours": {"Pd": "4 In at 2.82 Å and 8 Pt at 2.86 Å [cuboctahedron]", "Pt": "2 Ge at 2.51 Å (105° apart), 5 Pt (4 at 2.82 and 1 at 3.06 Å), 2 Pd at 2.86 Å and 2 In at 2.86 Å", "In": "4 Pd at 2.82 Å and 8 Pt at 2.86 Å [cuboctahedron]", "Ge": "8 Pt at 2.51 Å [cube]"}, "shortest_distances_of_other_pairs_Å": {"Pd–Ge": 3.58, "Pd–Pd": 3.99, "In–In": 3.99, "Ge–Ge": 3.99}, "lowest_mixture_of_other_formulas": [{"formula": "Pt5InGe", "space_group": "P4/mmm", "share_of_atoms": 0.8, "formation_energy_eV_per_atom": -0.451, "structure_is_by_analogy": true}, {"formula": "Pd5InGe", "space_group": "P4/mmm", "share_of_atoms": 0.2, "formation_energy_eV_per_atom": -0.524, "structure_is_from": "Alexandria"}], "energy_above_that_mixture_meV_per_atom": -20}, "structure": {"cell": {"a": 3.991, "c": 7.151}, "sites": [["Pd", "1a", 0, 0, 0], ["Pt", "4i", 0, 0.5, 0.2863], ["In", "1c", 0.5, 0.5, 0], ["Ge", "1b", 0, 0, 0.5]], "relaxed_in": "r²SCAN", "before_relaxation": {"source": "a calculated one from the Open Quantum Materials Database", "space_group": "P4/mmm", "cell": {"a": 4.026, "c": 7.227}, "sites": [["Pd", "1a", 0, 0, 0], ["Pt", "4i", 0, 0.5, 0.2865], ["In", "1c", 0.5, 0.5, 0], ["Ge", "1b", 0, 0, 0.5]]}}, "notes_on_the_results": {"notes": ["The formation energy is relative to fcc Pd (ferromagnetic in r²SCAN, unlike the real metal; the moments lower it by about 10 meV per atom), fcc Pt, tetragonal In and diamond Ge.", "The relaxed crystal is itself among the listed phases, one from OQMD.", "No lower state came from starting with parallel spins."]}, "run_times": {"relaxation_and_ground_state": ["The learned potential PET-MAD, first guess at the structure, which DFT may not use (7 atoms): 8 s on 4 vCPUs (AMD EPYC).", "Our DFT code, r²SCAN single point, 5 runs (7 atoms): from 9 s (72 k-points, spin-polarised) to 13 s (294 k-points, spin-polarised, light settings) on 4 vCPUs (AMD EPYC), summing to 54 s.", "Our DFT code, r²SCAN relaxation (7 atoms, 384 k-points, 5 steps): 16 s on 4 vCPUs (AMD EPYC).", "Our DFT code, r²SCAN relaxation (7 atoms, 810 k-points, 4 steps): 10 s on 16 vCPUs (AMD EPYC).", "Our DFT code, r²SCAN single point with band energies (7 atoms, 384 k-points, bands at 175 k-points): 17 s on 4 vCPUs (AMD EPYC).", "Our DFT code, r²SCAN single point with density of states (7 atoms, 216 k-points, 1,728-point k-mesh for the density of states): 14 s on 4 vCPUs (AMD EPYC).", "Our DFT code, r²SCAN+SOC single point with density of states (7 atoms, 216 k-points, 1,728-point k-mesh for the density of states): 18 s on 16 vCPUs (AMD EPYC).", "Together these used 15 vCPU-minutes."]}}